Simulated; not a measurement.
{"formula": "Sr3(BO3)As", "space_group": "P6_3/mmc", "property": "lattice thermal conductivity", "of": {"temperature_K": 300}, "method": {"name": "the phonons' Boltzmann equation with three-phonon, four-phonon and isotope scattering, and wave-like tunnelling between branches, on forces from r²SCAN", "program": "The DFT code, phono3py 4.13 and FourPhonon 1.3, with our own scripts for the force constants", "known_error": "In our test of r²SCAN near 300 K on 44 crystals that are bonded in three dimensions, it lay typically 13% above single crystals' measured values and 50% above polycrystals', and one in ten was off by a factor of 2."}, "notes": ["The crystal is taken as perfectly ordered, and any mixing of its elements on one kind of site, as in a solid solution, would usually lower the conductivity, and greatly if their masses differ widely.", "The conductivity is a mean over directions, for the perfect lattice as it is at 0 K, whether or not that survives to this temperature.", "The force constants were fitted to the forces in 54 randomly displaced supercells, with Born charges found by perturbation theory with r²SCAN.", "The strongest bonds set the cubic forces' share, which says little of a loosely held atom.", "The carriers' medians are weighted by the heat that each mode carries, and that of the free path needn't be the product of the other two. These medians follow whichever modes still carry the heat, so more scattering can raise them.", "Branches are counted from the lowest at each wavevector.", "The phonons' mesh has 405 wavevectors, and a listed mode's share of the heat is that of all its equivalent wavevectors together. The modes nearest Γ also stand for the longer waves that the mesh misses, so their shares, and those of the lowest frequencies, depend on the mesh.", "Tunnelling between branches is in the conductivity, and is left out of the shares of the heat and of the medians.", "An element's sites are numbered in the order in which the structure lists them.", "Wavevectors q are in the reciprocal axes of the conventional cell.", "The remaining notes are on the crystal's structure and ground state.", "The gap in r²SCAN is typically 20 to 30% too narrow, by our tests."], "structure": {"cell": {"a": 5.282, "c": 12.999}, "sites": [["Sr", "2b", 0, 0, 0.25], ["Sr", "4f", "1/3", "2/3", 0.6037], ["B", "2c", "1/3", "2/3", 0.25], ["As", "2a", 0, 0, 0], ["O", "6h", 0.4841, 0.9682, 0.25]], "relaxed_in": "r²SCAN", "starting_structure": "a calculated one, made by putting other elements into a structure from the Materials Project or the Crystallography Open Database and relaxing it with the learned potential PET-OMat"}, "values": {"conductivity_W_per_m_K": 2.8, "conductivity_by_axis_W_per_m_K": {"a": 3.0, "b": 3.0, "c": 2.6}, "isotopically_pure_conductivity_W_per_m_K": 2.9, "conductivity_in_100_nm_grains_W_per_m_K": 2.2, "conductivity_by_axis_within_one_100_nm_grain_W_per_m_K": {"a": 2.3, "b": 2.3, "c": 1.9}, "frequency_below_which_heat_is_carried_in_100_nm_grains_cm-1": {"50%": 67, "90%": 211}, "percent_of_heat_by_the_lowest_three_branches_in_100_nm_grains": 44, "lattice_thermal_diffusivity_mm2_per_s": 1.7, "isochoric_heat_capacity_MJ_per_m3_K": 1.66, "heat_carriers": {"median_free_path_nm": 22, "median_speed_km_per_s": 2.5, "median_lifetime_ps": 8.9, "percent_of_heat_capacity_that_carries_half_the_heat": 1.3}, "frequency_below_which_heat_is_carried_cm-1": {"50%": 58, "90%": 162}, "percent_of_heat_by_frequency_cm-1": {"0 to 25": 9, "25 to 50": 37, "50 to 75": 20, "75 to 100": 12, "100 to 125": 6, "125 to 150": 4, "150 to 175": 3, "175 to 200": 1, "200 to 225": 1, "225 to 250": 3, "over 250": 4}, "percent_of_heat_by_branch": {"1": 17, "2": 16, "3": 19, "4": 6, "5": 11, "6": 4, "7 to 48": 27}, "modes_that_carry_the_most_heat": [{"branch": 3, "at": "q = (1/9, 0, 1/5)", "equivalent_wavevectors": 12, "frequency_cm-1": 50, "speed_km_per_s": 4.9, "lifetime_ps": 12, "percent_of_heat": 6.7}, {"branch": 3, "at": "q = (1/9, 0, 0)", "equivalent_wavevectors": 6, "frequency_cm-1": 45, "speed_km_per_s": 5.1, "lifetime_ps": 12, "percent_of_heat": 4.8}, {"branch": 2, "at": "q = (1/9, 0, 1/5)", "equivalent_wavevectors": 12, "frequency_cm-1": 31, "speed_km_per_s": 3.1, "lifetime_ps": 18, "percent_of_heat": 4.2}, {"branch": 1, "at": "q = (1/9, 0, 0)", "equivalent_wavevectors": 6, "frequency_cm-1": 22, "speed_km_per_s": 2.7, "lifetime_ps": 34, "percent_of_heat": 3.7}, {"branch": 5, "at": "q = (1/9, 0, 2/5)", "equivalent_wavevectors": 12, "frequency_cm-1": 61, "speed_km_per_s": 4.2, "lifetime_ps": 11, "percent_of_heat": 3.6}, {"branch": 1, "at": "q = (1/9, 0, 1/5)", "equivalent_wavevectors": 12, "frequency_cm-1": 27, "speed_km_per_s": 2.7, "lifetime_ps": 19, "percent_of_heat": 3.3}, {"branch": 2, "at": "q = (1/9, 0, 0)", "equivalent_wavevectors": 6, "frequency_cm-1": 28, "speed_km_per_s": 3.3, "lifetime_ps": 16, "percent_of_heat": 2.6}, {"branch": 2, "at": "q = (1/9, 0, 2/5)", "equivalent_wavevectors": 12, "frequency_cm-1": 40, "speed_km_per_s": 2.9, "lifetime_ps": 15, "percent_of_heat": 2.3}], "heat_capacity_weighted_anharmonic_linewidth_percent_of_frequency": 2.0, "cubic_forces_at_classical_thermal_displacements_percent_of_harmonic": 14, "four_phonon_percent_of_heat_carrying_phonons_scattering": 8, "tunnelling_percent_of_conductivity": 5}, "ground_state": {"method": "r²SCAN", "program": "dft", "energy_above_hull_meV_per_atom": 0, "magnetic_order": "none"}, "notes_on_the_results": {"notes": ["The conductivity would be 10% higher without four-phonon scattering, and unchanged in the relaxation-time approximation.", "Our own correction for the longest sound waves, which phono3py's mesh samples poorly, gives 12% of the conductivity.", "The grains' walls are taken to scatter every phonon. The conductivity in grains includes 0.15 W/(m K) of tunnelling, which was calculated again with the walls' scattering added to the modes' widths. The values by axis within one grain include tunnelling.", "Tunnelling isn't calculated again for the mean values without four-phonon scattering and with one isotope of each element, but is held at 0.14 W/(m K).", "By the fitted force constants, the lowest optical mode at Γ is 62 cm⁻¹, moving the atoms mostly perpendicular to c, with 80% of its kinetic energy on Sr (46% on Sr2 and 35% on Sr1) and 16% on O; and the lowest mode of the waves that double the cell, at A, is 35 cm⁻¹, moving the atoms mostly perpendicular to c, with 67% of its kinetic energy on Sr (44% on Sr2 and 23% on Sr1), 18% on As and 12% on O. Under 40 cm⁻¹ the fit can be off by tens of cm⁻¹, and can hide a weak instability. A mode can be low because its atoms are heavy, so these shares needn't show which atom is held most loosely.", "A separate calculation of its harmonic spectrum, by frozen waves, found no imaginary mode at its own wavevectors."]}, "run_times": {"this_property": ["Drawing of randomly displaced supercells: 1 s on 4 vCPUs (AMD EPYC).", "r²SCAN single point, 40 runs: from 9 s (80 atoms, 2 k-points) to 23 s (80 atoms, 2×2×2 k-mesh) on 16 vCPUs (AMD EPYC), summing to 8.5 min.", "r²SCAN single point, 18 runs: from 14 s (48 atoms, 3 k-points) to 34 s (64 atoms, 3 k-points) on 4 vCPUs (AMD EPYC), summing to 6.5 min.", "r²SCAN DFPT permittivity and Born charges with their ground state (16 atoms, 75 k-points, further k-points of its own for the field's response): 26 s on 16 vCPUs (AMD EPYC).", "phono3py and FourPhonon, phonon Boltzmann transport with three-phonon scattering and randomly sampled four-phonon processes, after a fit of force constants to given forces (16 atoms, 405 three-phonon q-points): 1.8 min on 16 vCPUs (AMD EPYC).", "Together these used 3.3 vCPU-hours."]}}